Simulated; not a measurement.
{"formula": "CrN", "space_group": "Fm-3m", "property": "relaxed structure and ground state", "method": {"name": "PBE0", "program": "dft", "in_general": "The crystal is relaxed with density functional theory in a plane-wave PAW code, using PBE0, a hybrid functional with a quarter of exact exchange, with spin. DFT starts from a learned potential's guess (PET-MAD or PET-OMat) where that lies near the starting structure, and from the starting structure too where the guess goes far. A few collinear magnetic orders are tried wherever a moment survives, and the relaxation keeps the starting symmetry unless such an order lowers it. All this is at 0 K, for perfectly ordered crystals, without zero-point energy, spin–orbit coupling, a Hubbard U or long-range dispersion forces. Here r²SCAN relaxes each crystal first and searches its magnetic orders. PBE0 then relaxes it again on a coarser k-mesh, and its energy is corrected to the usual mesh by the change that r²SCAN shows between the two. In HSE06, where we tested it, that leaves an error of about 2 meV per atom in an insulator, and up to 20 in a metal. Where both functionals give a crystal no moments and a gap of over 0.15 eV, and r²SCAN shows that the coarser mesh displaces its structure, that is corrected in the same way."}, "structure": {"cell": {"a": 4.141}, "sites": [["Cr", "4a", 0, 0, 0], ["N", "4b", 0.5, 0.5, 0.5]], "relaxed_in": "PBE0", "starting_structure": "a measured one from the Crystallography Open Database", "before_relaxation": {"space_group": "Fm-3m", "cell": {"a": 4.148}, "sites": [["Cr", "4a", 0, 0, 0], ["N", "4b", 0.5, 0.5, 0.5]]}}, "values": {"volume_Å3_per_atom": 8.88, "density_g_per_cm3": 6.17, "formation_energy_eV_per_atom": -0.802, "band_gap_eV": 2.12, "least_direct_gap_eV": 2.54, "magnetic_order": "antiferromagnetic", "net_spin_moment_μB_per_formula_unit": 0.0, "largest_atomic_spin_moment_μB": 2.43}, "measured": ["Measured at an unlisted temperature: a = 4.148 Å (Nolze et al., Mineralogical Magazine, 2006; COD 9016422). The relaxed volume is 0.5% smaller."], "notes_on_the_results": {"notes": ["Relaxed CrN: space group Fm-3m, 2 atoms in the primitive cell, 8.88 Å³ per atom, 6.17 g/cm³", "Neighbours: Cr has 6 N at 2.07 Å and 12 Cr at 2.93 Å [CrN₆ octahedron]. N has 6 Cr at 2.07 Å.", "Formation energy: −0.802 eV per atom, from antiferromagnetic bcc Cr (space group Im-3m) and N₂ molecules.", "Magnetism: antiferromagnetic, with no net moment. Spins are opposed in half of the Cr–Cr pairs at 2.93 Å and in 2/3 at 4.14 Å. The spins form (110) layers 1.5 Å apart, two up and two down. The pairs that N bridges at over 140° are Cr–N–Cr at 4.14 Å (180°), 2/3 opposed. The moments within atomic spheres, whose radii are about 0.4 of each atom's shortest bond and so grow with it, are Cr ±2.43 μB. r²SCAN searched the magnetic orders from nine collinear starts, and its best with opposed spins was then relaxed in PBE0, as were parallel spins. In PBE0 it lies 216 meV per Cr below them. In r²SCAN itself, the best order with opposed spins lies 249 meV per Cr below parallel spins.", "This order strains the crystal by up to 1.4% and shifts atoms by up to 0.06 Å, which is averaged out in the structure above.", "r²SCAN had relaxed the crystal to 8.88 Å³ per atom.", "Band gap (PBE0): 2.12 eV, indirect. The least direct gap is 2.54 eV. That is in the zone of the magnetic cell, which is 4 times as large as the crystal's primitive cell and folds its bands. On this structure r²SCAN's gap is 0.24 eV, and its least direct gap is 0.59 eV."]}, "run_times": {"this_calculation": ["r²SCAN single point, 20 runs: from 2 s (2 atoms, 8×8×8 k-mesh, spin-polarised) to 92 s (8 atoms, 540 k-points, spin-polarised) on 4 vCPUs (Intel Xeon), summing to 5.0 min.", "r²SCAN single point, 2 runs (8 atoms, spin-polarised): 7 s (600 k-points) and 8 s (1,024 k-points, light settings) on 16 vCPUs (Intel Xeon).", "r²SCAN relaxation, 5 runs (spin-polarised): from 8 s (4 atoms, 500 k-points, 5 steps) to 56 s (2 atoms, 22×22×22 k-mesh, 4 steps) on 4 vCPUs (Intel Xeon), summing to 2.8 min.", "r²SCAN relaxation, 3 runs (8 atoms, spin-polarised, 7 steps): from 14 s (486 k-points) to 26 s (240 k-points) on 16 vCPUs (Intel Xeon), summing to 55 s.", "PBE0 single point, 5 runs (spin-polarised): from 7 s (2 atoms, 432 k-points) to 88 s (8 atoms, 108 k-points) on 16 vCPUs (Intel Xeon), summing to 4.0 min.", "PBEsol+U single point, 12 runs (spin-polarised): from 1 s (2 atoms, 5×5×5 k-mesh) to 10 s (8 atoms, 32 k-points) on 4 vCPUs (Intel Xeon), summing to 55 s.", "PBEsol+U search for the lowest filling of the orbitals, 2 runs (spin-polarised, light settings): 1 s (2 atoms, 5×5×5 k-mesh) and 5 s (8 atoms, 32 k-points) on 4 vCPUs (Intel Xeon).", "PBE0 relaxation, 2 runs (spin-polarised): 23 s (2 atoms, 432 k-points, 4 steps) and 2.2 min (8 atoms, 108 k-points, 5 steps) on 16 vCPUs (Intel Xeon).", "r²SCAN single point with band energies (8 atoms, 540 k-points, bands at 301 k-points, spin-polarised): 31 s on 16 vCPUs (Intel Xeon).", "r²SCAN single point with band energies, 2 runs (8 atoms, 540 k-points, spin-polarised): 68 s (bands at 24 k-points) and 77 s (bands at 10 k-points) on 4 vCPUs (Intel Xeon).", "PBE0 single point with band energies (8 atoms, 108 k-points, bands at 9 k-points, spin-polarised): 4.5 min on 16 vCPUs (Intel Xeon).", "Together these used 4.1 vCPU-hours."]}}